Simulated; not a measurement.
{"formula": "Ta3Mn2Fe", "space_group": "P4/mmm", "property": "plasma frequency and Fermi velocity", "method": {"name": "r²SCAN", "program": "The DFT code and BoltzTraP2 26.3.1", "known_error": "In our tests on 28 metals, its plasma frequencies missed the measured ones by 13% in the median and were mostly too high, most of all in the magnets Fe and FeSn, at 1.7 and 2.6 times the measured."}, "notes": ["BoltzTraP2 interpolated the bands from 528 irreducible k-points. The sums over the Fermi surface are at 300 K, without spin–orbit coupling. The plasma frequency is Drude's, unscreened. All electrons are taken to have one mean free path λ, which isn't calculated. Correlations that make electrons heavier are left out.", "These are the figures of the magnetic order that is given, and can change much with that order.", "The remaining notes are on the crystal's structure and ground state.", "r²SCAN puts the magnetic metals Cr, Fe and Co too low in energy beside many of their compounds, so one that has been made can seem unstable, most of all where that element is among its competing phases.", "r²SCAN can give a metal moments that are too large, or that the real one lacks, and can choose the wrong order."], "caution": "The crystal's structure or ground state is in some doubt; see the notes after the results.", "values": {"plasma_frequency_eV": 3.9, "rms_fermi_velocity_1e5_m_per_s": 3.72, "resistivity_times_mean_free_path_1e-16_ohm_m2": 14.6, "lowest_plasma_frequency_eV": 3.85, "highest_plasma_frequency_eV": 3.93, "resistivity_times_mean_free_path_along_best_axis_1e-16_ohm_m2": 13.9, "resistivity_times_mean_free_path_along_worst_axis_1e-16_ohm_m2": 16.3, "spin_polarisation_of_current_percent": -1}, "structure": {"cell": {"a": 3.053, "c": 9.123}, "sites": [["Ta", "1a", 0, 0, 0], ["Ta", "2g", 0, 0, 0.3325], ["Mn", "2h", 0.5, 0.5, 0.1671], ["Fe", "1d", 0.5, 0.5, 0.5]], "relaxed_in": "r²SCAN", "starting_structure": "a calculated one from the Alexandria database"}, "ground_state": {"method": "r²SCAN", "program": "dft", "energy_above_hull_meV_per_atom": 26, "magnetic_order": "ferromagnetic", "kind_of_order_is_decided_in_this_method": false}, "notes_on_the_results": {"notes": ["The plasma frequency is 3.93 eV in the ab plane and 3.85 along c, with a root mean square of 3.90.", "The resistivity times λ is 13.9 × 10⁻¹⁶ Ω m² in the ab plane and 16.3 along c, with a harmonic mean of 14.6.", "The mean plasma frequency is 2.75 eV for the majority spin and 2.77 eV for the minority spin, which add in squares. In these sums the two spins have 0.49 and 0.11 states per eV and atom, with root-mean-square velocities of 2.90 and 6.21 × 10⁵ m/s. With one relaxation time, the current's spin polarisation is 1%, in favour of the minority spin.", "The remaining notes are on the crystal's structure and ground state.", "The magnetic order is undecided, since the lowest states are too close to rank with confidence."]}, "run_times": {"this_property": ["r²SCAN single point with band energies (6 atoms, 1,024 k-points, bands at 98 k-points, spin-polarised): 30 s on 4 vCPUs (AMD EPYC).", "r²SCAN single point with band energies, 4 runs (6 atoms, 1,024 k-points, spin-polarised): from 17 s (bands at 216 k-points) to 22 s (bands at 320 k-points) on 16 vCPUs (AMD EPYC), summing to 75 s.", "BoltzTraP2, band interpolation and Boltzmann transport, 3 runs (6 atoms): from 8 s (9 bands, 98 irreducible k-points) to 11 s (12 bands, 528 irreducible k-points) on 4 vCPUs (AMD EPYC), summing to 28 s.", "Together these used 24 vCPU-minutes."]}}